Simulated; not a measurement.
{"formula": "NiGaF6", "space_group": "R-3", "property": "infrared spectrum", "method": {"name": "r²SCAN+U (U = 2.4 eV on Ni), from the harmonic vibrations at Γ and the Born charges, with those charges from Berry phases, and with the electronic permittivity in PBEsol+U (U = 6.2 eV on Ni)", "program": "dft", "known_error": "In our tests of r²SCAN on 200 measured infrared and Raman lines of 41 crystals, half of the frequencies were within 1.6% and nine in ten within 7%, soft ones worst, but no intensity was compared with a measurement; none of those tests was on a magnet."}, "notes": ["By symmetry, the optical modes are 3Ag + 3Eg, seen in Raman spectra alone; and 4Au + 4Eu, seen in infrared spectra alone.", "Only a few kinds of bond are examined in naming a mode's motion, so it may also stretch others.", "The lines are at their harmonic, transverse frequencies. Stability away from Γ wasn't calculated. Intensities are areas, averaged over directions and for a mole of the formula as it's written. A relative one has the largest as 100, and is null where symmetry forbids the line. Brackets give the direction of the field that is absorbed. Only the main shares of the kinetic energy are given.", "The remaining notes are on the crystal's structure and ground state.", "In our tests on five chlorides and bromides, the gap in r²SCAN with a U was up to 1.5 eV too narrow. We have tested no fluoride, whose gap may be several eV too narrow.", "r²SCAN+U can choose the wrong magnetic order, or give one to a crystal that really has none."], "values": {"infrared_active_lines": 8, "strongest_line_cm-1": 542, "its_intensity_km_per_mol": 1034, "total_intensity_km_per_mol": 2827, "highest_polar_longitudinal_frequency_cm-1": 640, "lines": [{"frequency_cm-1": 154, "symmetry": "Eg", "relative_intensity": null, "raman_active": true, "kinetic_energy": "F 100%"}, {"frequency_cm-1": 179, "symmetry": "Eu (⊥ c)", "relative_intensity": 13, "raman_active": false, "kinetic_energy": "F 92%"}, {"frequency_cm-1": 217, "symmetry": "Au (∥ c)", "relative_intensity": 34, "raman_active": false, "kinetic_energy": "F 64%, Ga 28%"}, {"frequency_cm-1": 236, "symmetry": "Eu (⊥ c)", "relative_intensity": 27, "raman_active": false, "kinetic_energy": "F 39%, Ga 36%, Ni 25%"}, {"frequency_cm-1": 238, "symmetry": "Au (∥ c)", "relative_intensity": 0, "raman_active": false, "kinetic_energy": "F 65%, Ni 24%"}, {"frequency_cm-1": 247, "symmetry": "Ag", "relative_intensity": null, "raman_active": true, "kinetic_energy": "F 100%"}, {"frequency_cm-1": 299, "symmetry": "Ag", "relative_intensity": null, "raman_active": true, "kinetic_energy": "F 100%"}, {"frequency_cm-1": 329, "symmetry": "Eg", "relative_intensity": null, "raman_active": true, "kinetic_energy": "F 100%"}, {"frequency_cm-1": 371, "symmetry": "Eg", "relative_intensity": null, "raman_active": true, "kinetic_energy": "F 100%", "motion": "stretches Ni–F and Ga–F"}, {"frequency_cm-1": 384, "symmetry": "Au (∥ c)", "relative_intensity": 0, "raman_active": false, "kinetic_energy": "F 36%, Ni 36%, Ga 28%"}, {"frequency_cm-1": 385, "symmetry": "Eu (⊥ c)", "relative_intensity": 33, "raman_active": false, "kinetic_energy": "Ni 40%, F 34%, Ga 25%"}, {"frequency_cm-1": 522, "symmetry": "Au (∥ c)", "relative_intensity": 66, "raman_active": false, "kinetic_energy": "F 87%", "motion": "stretches Ni–F and Ga–F"}, {"frequency_cm-1": 542, "symmetry": "Eu (⊥ c)", "relative_intensity": 100, "raman_active": false, "kinetic_energy": "F 88%", "motion": "stretches Ni–F and Ga–F"}, {"frequency_cm-1": 637, "symmetry": "Ag", "relative_intensity": null, "raman_active": true, "kinetic_energy": "F 100%", "motion": "stretches Ga–F and Ni–F"}]}, "structure": {"cell": {"a": 4.913, "c": 13.057}, "sites": [["Ni", "3a", 0, 0, 0], ["Ga", "3b", 0, 0, 0.5], ["F", "18f", -0.0007, 0.3722, 0.7502]], "relaxed_in": "r²SCAN+U (U = 2.4 eV on Ni)", "starting_structure": "a calculated one, made by putting other elements into a structure from the Materials Project or the Crystallography Open Database and relaxing it with the learned potential PET-OMat"}, "ground_state": {"method": "r²SCAN+U", "program": "dft", "energy_above_hull_meV_per_atom": 31, "magnetic_order": "antiferromagnetic"}, "notes_on_the_results": {"notes": ["HSE06 gave no electronic permittivity. In HSE06 this magnet came out with no gap, or almost none. Its states weren't searched in that functional, so that needn't be the lowest. So PBEsol stood in for HSE06, with a U of 6.2 eV on Ni. In our tests PBEsol+U's value was 8 to 34% above HSE06's in seven magnets, and 81% in one with a narrow gap, so it doesn't compare well with another crystal's in HSE06.", "The Born charges, as means over directions and each element's atoms, are 3.28 for Ni, 3.72 for Ga and −1.17 for F. A line's dipole needn't follow from the mean Born charges, since their principal values run from −2.13 to −0.67 for F."]}, "run_times": {"this_property": ["r²SCAN+U finite-difference Γ-point phonons with their ground state (16 atoms, 98 k-points, spin-polarised): 3.9 min on 16 vCPUs (Intel Xeon).", "r²SCAN+U single point with Berry-phase polarisation, 9 runs (16 atoms, 6×6×6 k-mesh, spin-polarised): 8 to 62 s each on 16 vCPUs (Intel Xeon), summing to 6.8 min.", "HSE06 single point (16 atoms, 32 k-points, spin-polarised): 2.5 min on 16 vCPUs (Intel Xeon).", "PBEsol+U single point, 4 runs (16 atoms, spin-polarised): from 6 s to 8 s (both of those: 50 k-points) on 4 vCPUs, summing to 26 s.", "PBEsol+U single point (16 atoms, 256 k-points, spin-polarised): 14 s on 16 vCPUs (Intel Xeon).", "PBEsol+U search for the lowest filling of the orbitals, 2 runs (16 atoms, 16 k-points, spin-polarised, light settings): 6 s to 2.6 min each on 4 vCPUs.", "PBEsol+U single point with band energies, 3 runs (16 atoms, 256 k-points, spin-polarised): from 9 s (bands at 36 k-points) to 11 s (bands at 38 k-points) on 16 vCPUs, summing to 31 s.", "PBEsol+U DFPT permittivity and Born charges with their ground state (16 atoms, 98 k-points, further k-points of its own for the field's response, spin-polarised): 40 s on 16 vCPUs (Intel Xeon).", "Together these used 4.1 vCPU-hours."]}}